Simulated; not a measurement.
{"fragment": "CF3", "formula": "CF3", "face": "Ir(111)", "about": "Part of a network of reactions for the thermal atomic layer deposition of Ir on itself. The slab was cut from the crystal at rev-vdW-DF2's lattice (a = 3.859 Å), and is 11.1 Å thick, with its lowest 67% of atoms held. In rev-vdW-DF2's tests of this slab with Cl, CO and an adatom, a finer k-mesh than the energies' moved an energy of adsorption by up to 0.02 eV (1.0%), a wider cell (where the site was the same) by 0.05 eV (2.3%), and more held layers by 0.06 eV (2.9%), where the percentages are of those energies' mean size.", "method": "Plane-wave PAW DFT. rev-vdW-DF2 made the structures and vibrations, from starts that learned potentials proposed, and r²SCAN+rVV10, optB88-vdW and RPBE are single points on those structures. optB88-vdW is close kin to rev-vdW-DF2, so their agreement shows little, and RPBE has no dispersion, so it binds large fragments too weakly. A star marks what is adsorbed. Each fragment is alone in its cell on a clean face, where a film that grows is crowded and rough. Energies are electronic, with no zero-point energy unless they say so. The slab is Ir96, with its lowest 64 atoms held, in a cell of 1.03 nm² by 27.5 Å, with a dipole correction. Its k-mesh is 2×2 shifted for structures and 3×3 shifted for energies, which are extrapolated from a Gaussian smearing of 0.2 eV. Each energy had a search for lower electronic states. rev-vdW-DF2's also tested for a magnet, and the other methods have spin only where it found one. Free molecules and solids were relaxed in rev-vdW-DF2 too, in cells and meshes of their own, and each method has one cutoff for them and the slab. Atoms count as bonded within 1.22 times the sum of their covalent radii plus 0.1 Å, and hollows of different stacking aren't told apart. Wavenumbers are with the slab held still, so by the reduced mass the stretch of a bond to one of its atoms is too low, by up to about half where that atom is much the lighter.", "search": "The learned potential PET-MAD relaxed 112 starts, which were made by docking it at random sites. It then tried 64 changes to the lowest. Another learned potential relaxed 144 more starts. DFT relaxed 3 of the proposed structures.", "known_errors": ["Against 9 binding energies of H, O and small molecules on Ru, Rh and Ir, derived from measurements, the mean absolute error was 0.33 eV (29% of the mean size) in rev-vdW-DF2, 0.49 (43%) in r²SCAN+rVV10, 0.33 (29%) in optB88-vdW and 0.29 (25%) in RPBE. In rev-vdW-DF2, all of them were too strong. RPBE's error is mostly that of NH₃ and two alkanes, which it binds too weakly or not at all. In rev-vdW-DF2, 7 differences between them of over 0.2 eV (0.61 on average) were 25% off, and 100% had the right sign. So rev-vdW-DF2 missed our pass mark (0.2 eV and 25%, with differences under 50% off and 85% right in sign). Trends between faces are barely tested. No measured case had a halogen, a precursor or a large ligand, or was on Mo or a compound.", "A random 75 early fragments were searched again, about three times as hard and from another seed. In rev-vdW-DF2 that found a state over 0.1 eV lower (3% of a mean formation energy) in 6 of them, by at most 0.8 eV. The larger ones among them had had about 50 to 65 starts on PET-MAD, where later ones have 112."], "formation_energy_eV": {"reaction": "3 HF(g) + CH4(g) → CF3* + 3.5 H2(g)", "rev-vdW-DF2": 1.97, "r²SCAN+rVV10": 1.86, "optB88-vdW": 1.85, "RPBE": 2.89, "range": "1.04 eV, 49% of their mean size (0.12 eV without RPBE)", "signs": "agree"}, "in_rev-vdW-DF2": {"bonded": "C to 1 Ir", "bonds_to_the_slab_Å": {"C2–Ir(s)": [2.08]}, "own_bonds_Å": {"F1–C2": 1.37, "C2–F3": 1.37, "C2–F4": 1.37}, "bader_charge_e": -0.33, "bader_charges_e": {"F1": -0.63, "C2": 1.56, "F3": -0.63, "F4": -0.63}, "work_function_eV": {"clean": 5.75, "with_it": 6.12}, "d_band_centre_of_the_bonded_atoms_when_clean_eV": -2.13, "largest_move_of_a_slab_atom_Å": 0.15, "wavenumbers_cm-1": "22 50 52 231 250 250 496 496 687 971 972 980", "structure_Å": "F1 0.00 0.00 2.77; C2 0.59 -1.11 2.23; F3 -0.08 -2.18 2.77; F4 1.85 -1.16 2.77; Ir(s) 0.58 -1.11 0.15"}, "run_times": ["a search for a fragment's poses with the learned potential PET-MAD (100 atoms): 570 s on 16 vCPUs (AMD EPYC).", "relaxations with a learned potential, and not DFT (100 atoms): 19 s on one shared H100.", "rev-vdW-DF2 relaxation of a slab, 4 runs (96 to 100 atoms): 58 to 119 s each on 16 vCPUs (AMD EPYC).", "rev-vdW-DF2 single point on a slab, with a search for lower electronic states, 3 runs (96 to 100 atoms): 30 to 1,290 s each on 16 vCPUs (AMD EPYC, Intel Xeon).", "r²SCAN+rVV10 single point on a slab, with a search for lower electronic states, 2 runs (96 to 100 atoms): 206 to 227 s each on 16 vCPUs (AMD EPYC).", "optB88-vdW single point on a slab, with a search for lower electronic states, 2 runs (96 to 100 atoms): 52 to 294 s each on 16 vCPUs (AMD EPYC, Intel Xeon).", "RPBE single point on a slab, with a search for lower electronic states, 2 runs (96 to 100 atoms): 39 to 107 s each on 16 vCPUs (AMD EPYC, Intel Xeon).", "rev-vdW-DF2 force constants of an adsorbate by finite differences in the DFT code (100 atoms): 750 s on 16 vCPUs (AMD EPYC)."]}